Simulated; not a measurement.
{"formula": "Cs2Ag2PaTe4", "space_group": "C2/m", "property": "Bader charges", "method": {"name": "r²SCAN+rVV10, with Bader's analysis of the density", "program": "our DFT code", "known_error": "In our tests on over 100 crystals, our DFT code's and VASP's mean charges of an element differed by 0.01 e in the median, and by about 0.3 e at most, in perchlorates, where our DFT code's match a calculation with all the electrons."}, "notes": ["Sites are numbered by element in the order of the structure's list, and are given only where an element's atoms differ by 0.05 e or more.", "A Bader charge is not an oxidation state: in a salt it's usually smaller, and in an alloy it also counts how the atoms share the space.", "Our own script averages the atoms' charges, and gives any maximum of the density on a bond between two like atoms of a non-metal or metalloid to those atoms.", "The values leave out spin–orbit coupling.", "The remaining notes are on the crystal's structure and ground state.", "Few compounds of Pa have been made, so a missing competing phase is likelier than usual.", "A partly filled 5f shell has several states in r²SCAN, and a calculation can end in one that is up to 0.1 eV per atom above the lowest, with another gap and another ranking of the magnetic orders.", "With moments on an open 5f shell, the gap in r²SCAN+rVV10 was typically one to two thirds of HSE06's in our tests, both without spin–orbit coupling, which may narrow them.", "With spin–orbit coupling a gap in r²SCAN+rVV10 is usually too narrow, so it needn't be nearer the real one than the gap without.", "r²SCAN+rVV10 can choose the wrong magnetic order, or give one to a crystal that really has none."], "caution": "The crystal's structure or ground state is in some doubt; see the notes after the results.", "values": {"mean_charges_e": {"Cs": 0.76, "Ag": 0.1, "Pa": 1.92, "Te": -0.91}, "charges_of_unlike_sites_e": {"Te1": -0.81, "Te2": -1.01}, "mean_basin_volumes_Å3": {"Cs": 38.8, "Ag": 22.4, "Pa": 23.4, "Te": 43.1}}, "structure": {"cell": {"a": 16.547, "b": 4.557, "c": 8.921, "beta": 108.77}, "sites": [["Cs", "4i", 0.1352, 0, 0.5688], ["Ag", "4i", 0.3163, 0, 0.0139], ["Pa", "2a", 0, 0, 0], ["Te", "4i", 0.1933, 0, 0.1827], ["Te", "4i", 0.4849, 0, 0.2297]], "relaxed_in": "r²SCAN+rVV10", "starting_structure": "a calculated one from the Alexandria database"}, "ground_state": {"method": "r²SCAN+rVV10", "program": "our DFT code", "energy_above_hull_meV_per_atom": 0, "magnetic_order": "antiferromagnetic"}, "notes_on_the_results": {"notes": ["The remaining notes are on the crystal's structure and ground state.", "The ground state's moments on protactinium are the spins alone, without the orbital moments that spin–orbit coupling brings. The real moments on protactinium, and their order, may be quite different, or they may vanish.", "The ground state's band edges weren't searched for again with spin–orbit coupling, so its gap with that may be too wide."]}, "run_times": {"this_property": ["Our DFT code, r²SCAN+rVV10 single point with Bader charges (18 atoms, 64 k-points, spin-polarised): 14 min on 32 vCPUs (Intel Xeon)."]}}